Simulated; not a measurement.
{"formula": "BaCuSi4O10", "space_group": "P4/ncc", "property": "a calculation that gave no result", "of": {"calculation": "magnetocrystalline anisotropy", "settings": {"functional": "r2SCAN", "self-consistent": true}}, "method": {"name": "magnetocrystalline anisotropy, for the crystal as relaxed in r²SCAN+U (U = 3 eV on Cu)", "program": "dft"}, "notes": ["The remaining notes are on the crystal's structure and ground state.", "In our tests on ten oxides and oxychlorides of divalent Cu, the gap in r²SCAN with a U missed measured ones by 0.4 eV on average, and was from 1.0 too narrow to 0.4 too wide.", "r²SCAN+U can choose the wrong magnetic order, or give one to a crystal that really has none."], "caution": "The crystal's structure or ground state is in some doubt; see the notes after the results.", "structure": {"origin_choice": 2, "cell": {"a": 7.459, "c": 16.273}, "sites": [["Ba", "4b", 0.75, 0.25, 0], ["Cu", "4c", 0.25, 0.25, 0.0952], ["Si", "16g", 0.0161, 0.0631, 0.3456], ["O", "8f", 0.527, 0.473, 0.25], ["O", "16g", 0.0008, 0.2218, 0.8637], ["O", "16g", 0.028, 0.1175, 0.091]], "relaxed_in": "r²SCAN+U (U = 3 eV on Cu)", "starting_structure": "a measured one from the Crystallography Open Database"}, "ground_state": {"method": "r²SCAN+U", "program": "dft", "energy_above_hull_meV_per_atom": 3, "magnetic_order": "ferromagnetic", "kind_of_order_is_decided_in_this_method": false}, "notes_on_the_results": {"notes": ["The anisotropy is not settled, since letting the spins cant changes it by more than their canting explains, as where the runs fill the orbitals in different ways. The finest k-mesh has 18 points, with a smearing of 0.05 eV.", "The remaining notes are on the crystal's structure and ground state.", "The magnetic order is undecided, since the lowest states are too close to rank with confidence."]}, "run_times": {"this_calculation": ["r²SCAN single point with force-theorem magnetic anisotropy, stopped by an error (64 atoms, 18 k-points, spin-polarised): 2.6 min on 16 vCPUs (AMD EPYC).", "r²SCAN single point (64 atoms, 18 k-points, spin-polarised): 53 s on 16 vCPUs (AMD EPYC).", "pymatgen, Ewald sums of magnetic dipoles: 1 s on 4 vCPUs (AMD EPYC).", "r²SCAN+SOC single point, 4 runs (64 atoms, 18 k-points): 12 to 21 min each on 16 vCPUs (AMD EPYC), summing to 67 min.", "Together these used 19 vCPU-hours."]}}